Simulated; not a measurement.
{"formula": "Gd3InS6", "space_group": "Pnnm", "property": "electric field gradients and quadrupole couplings", "method": {"name": "r²SCAN", "program": "dft", "known_error": "In our tests on 74 crystals, none a known magnet or with a U, 83 quadrupole couplings lay typically 10% from the measured ones, but small ones can be far off, and in four salts with nearly degenerate d orbitals Fe's Mössbauer splittings were mostly 1.6 to 3 times too large."}, "notes": ["The gradients are for atoms at rest. Vzz is the tensor's principal value of largest size. A coupling is the size of eQVzz/h, for the isotope's tabulated quadrupole moment Q (Stone, IAEA, INDC(NDS)-0833, 2021). A site's number counts its element's sites in the structure's order.", "Spin–orbit coupling is left out, which can move the gradients at and beside Gd and In. In our tests it moved some heavy elements' by next to nothing, and Bi's in Bi₂Se₃ by over half.", "The gradient at Gd1, Gd2 and Gd3 is less sure than the known error says: in our tests on three metals, Gd's was 0.4 to 1.6 times the measured one.", "The gradients are those of the magnetic state, whose order, uneven filling of the orbitals or slight distortion can give a site a gradient or an asymmetry that the structure's symmetry forbids. Where it makes a site's atoms differ, the largest is given. An NQR line leaves out the hyperfine field of that order, which would split it.", "The remaining notes are on the crystal's structure and ground state.", "The gap in r²SCAN is typically 20 to 30% too narrow, by our tests.", "r²SCAN can choose the wrong magnetic order, or give one to a crystal that really has none."], "caution": "Some of these results are doubtful; see the notes after them.", "structure": {"cell": {"a": 13.612, "b": 16.549, "c": 3.884}, "sites": [["Gd", "4g", 0.2481, 0.1067, 0], ["Gd", "4g", 0.311, 0.8541, 0], ["Gd", "4g", 0.4602, 0.2763, 0], ["In", "2a", 0, 0, 0], ["In", "2c", 0, 0.5, 0], ["S", "4g", 0.1114, 0.2536, 0], ["S", "4g", 0.1122, 0.8837, 0], ["S", "4g", 0.1822, 0.7129, 0], ["S", "4g", 0.1909, 0.4797, 0], ["S", "4g", 0.4048, 0.585, 0], ["S", "4g", 0.4799, 0.1041, 0]], "relaxed_in": "r²SCAN", "starting_structure": "a calculated one from the Materials Project"}, "values": {"sites": {"Gd1": {"Vzz_1e21_V_per_m2": -8.92, "asymmetry": 0.44, "isotope": "155Gd", "quadrupole_coupling_size_MHz": 274, "highest_NQR_line_MHz": 141}, "Gd2": {"Vzz_1e21_V_per_m2": -8.3, "asymmetry": 0.37, "isotope": "155Gd", "quadrupole_coupling_size_MHz": 255, "highest_NQR_line_MHz": 130}, "Gd3": {"Vzz_1e21_V_per_m2": 7.1, "asymmetry": 0.65, "isotope": "155Gd", "quadrupole_coupling_size_MHz": 218, "highest_NQR_line_MHz": 116}, "In1": {"Vzz_1e21_V_per_m2": -17.4, "asymmetry": 0.03, "Vzz_axis": "towards a neighbouring S", "isotope": "115In", "quadrupole_coupling_size_MHz": 324, "highest_NQR_line_MHz": 54.0}, "In2": {"Vzz_1e21_V_per_m2": -1.42, "asymmetry": 0.85, "Vzz_axis": "along c", "isotope": "115In", "quadrupole_coupling_size_MHz": 26.6, "highest_NQR_line_MHz": 4.15}, "S1": {"Vzz_1e21_V_per_m2": -2.13, "asymmetry": 0.25, "isotope": "33S", "quadrupole_coupling_size_MHz": 3.57, "highest_NQR_line_MHz": 1.8}, "S2": {"Vzz_1e21_V_per_m2": 6.35, "asymmetry": 0.12, "isotope": "33S", "quadrupole_coupling_size_MHz": 10.7, "highest_NQR_line_MHz": 5.34}, "S3": {"Vzz_1e21_V_per_m2": -2.06, "asymmetry": 0.61, "isotope": "33S", "quadrupole_coupling_size_MHz": 3.47, "highest_NQR_line_MHz": 1.84}, "S4": {"Vzz_1e21_V_per_m2": 0.77, "asymmetry": 0.98, "isotope": "33S", "quadrupole_coupling_size_MHz": 1.29, "highest_NQR_line_MHz": 0.741}, "S5": {"Vzz_1e21_V_per_m2": -4.74, "asymmetry": 0.46, "isotope": "33S", "quadrupole_coupling_size_MHz": 7.95, "highest_NQR_line_MHz": 4.11}, "S6": {"Vzz_1e21_V_per_m2": -2.75, "asymmetry": 0.61, "isotope": "33S", "quadrupole_coupling_size_MHz": 4.61, "highest_NQR_line_MHz": 2.45}}}, "ground_state": {"method": "r²SCAN", "program": "dft", "energy_above_hull_meV_per_atom": 0, "magnetic_order": "antiferromagnetic"}, "notes_on_the_results": {"notes": ["By Löwdin's projections, In1's p orbital along the axis of Vzz holds 0.57 electrons, and the two across it 0.50 each on average; In2's p orbital along the axis of Vzz holds 0.53 electrons, and the two across it 0.54 each on average. These counts move charge from anions to cations, so they compare only between sites with like neighbours, and to about 0.03 electron. In our tests an imbalance of under 0.2 electron followed the gradient poorly.", "Where the asymmetry is near 1, Vzz's sign and axis say little.", "The remaining notes are on the crystal's structure and ground state.", "The crystal's relaxation began in space group P2_12_12 with 40 atoms in the primitive cell, and ended within 0.03 Å of the higher symmetry of space group Pnnm."]}, "run_times": {"this_property": ["r²SCAN single point with electric field gradients (40 atoms, 60 k-points, spin-polarised): 8.4 min on 16 vCPUs (Intel Xeon).", "r²SCAN single point (40 atoms, 60 k-points, spin-polarised): 12 min on 16 vCPUs (Intel Xeon).", "Together these used 5.4 vCPU-hours."]}}